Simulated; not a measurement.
{"formula": "Ce4Tm11S22", "space_group": "C2/m", "property": "surface energy and work function", "of": {"face": "(0 0 1)", "terminations": ["half a plane of S, with S at 0.36 Å and S at 0.67 Å beneath it as cut", "half a plane of S, with S at 0.70 Å and 2 S at 1.04 Å beneath it as cut"]}, "method": {"name": "r²SCAN on a slab", "program": "our DFT code", "known_error": "In our r²SCAN tests on four faces of Fe and Ni, work functions were 0.25 to 1.0 eV too low, and Fe's mean surface energy matched measurement; other magnets' are untested."}, "notes": ["The slab was started in the crystal's magnetic order, and no other was tried at the face.", "Its f electrons can settle in other orbitals than the crystal's, which isn't checked directly. In our tests that moved a metal's surface energy by about 0.1 J/m², and made an oxide's far too high.", "The surface stress is rough: in our test on one face of a metal, it went from 0.8 to 1.9 N/m with the mesh and the thickness.", "The moments are sizes, for each element's outermost atoms, however deep those lie. Each is within a sphere whose radius is about 0.4 of its atom's shortest bond, so a change in that bond at the face changes the value by that alone.", "The cut leaves half of one plane on each side, and a face that ends in a whole plane can have very different values.", "The cut breaks 7.2 Tm–S (2.63 to 2.86 Å) and 5.9 Ce–S (2.92 to 3.05 Å) bonds per nm², for the two new faces together.", "The slab's two sides differ, so its energy and stress are their means, and any pair of numbers is in the order of the terminations.", "The slab is bare and stoichiometric. A learned potential (PET-OMat) chose its cut and starting positions, from which r²SCAN relaxed it, with its middle held. A reconstruction may have been missed, and no other thickness was tried.", "The remaining notes are on the crystal's structure and ground state.", "Tm is calculated as trivalent, with its 4f electrons held in the core, so their moment and levels are left out. Its PAW file is pslibrary's, regenerated with an added f projector that was set by agreement with VASP.", "r²SCAN leaves the 4f electron of trivalent Ce at the Fermi level, which can make an insulator a metal. A partly filled 4f shell has several states in r²SCAN, and a calculation can end in one that is up to 0.1 eV per atom above the lowest.", "r²SCAN can give a metal moments that are too large, or that the real one lacks, and can choose the wrong order."], "caution": "Some of these results are doubtful; see the notes after them.", "values": {"mean_surface_energy_J_per_m2": 0.78, "work_function_eV": [4.23, 4.41], "mean_tensile_surface_stress_averaged_over_directions_N_per_m": 1.4, "outer_atoms_move_out_from_slab_middle_A": [{"S": 0.02}, {"S": -0.55}], "moment_within_spheres_of_topmost_atoms_μB": [{"Ce": 1.04}, {"Ce": 1.07}], "their_moment_within_spheres_in_the_crystal_μB": [{"Ce": 1.01}, {"Ce": 1.02}]}, "structure": {"cell": {"a": 38.855, "b": 3.922, "c": 11.272, "beta": 91.44}, "sites": [["Ce", "4i", 0.1048, 0, 0.0123], ["Ce", "4i", 0.3671, 0, 0.3492], ["Tm", "2a", 0, 0, 0], ["Tm", "4i", 0.0699, 0, 0.3608], ["Tm", "4i", 0.2027, 0, 0.9416], ["Tm", "4i", 0.2637, 0, 0.3525], ["Tm", "4i", 0.3421, 0, 0.6994], ["Tm", "4i", 0.4619, 0, 0.2698], ["S", "4i", 0.008, 0, 0.2403], ["S", "4i", 0.0872, 0, 0.753], ["S", "4i", 0.1351, 0, 0.4504], ["S", "4i", 0.1691, 0, 0.1514], ["S", "4i", 0.1897, 0, 0.6907], ["S", "4i", 0.255, 0, 0.1197], ["S", "4i", 0.2802, 0, 0.5901], ["S", "4i", 0.3497, 0, 0.092], ["S", "4i", 0.407, 0, 0.7862], ["S", "4i", 0.4442, 0, 0.4927], ["S", "4i", 0.4537, 0, 0.0307]], "relaxed_in": "r²SCAN", "starting_structure": "a calculated one from the Materials Project", "slab": {"atoms": 74, "thickness_A": 11.3, "surface_cell": {"a": 7.84, "b": 19.52, "gamma": 84.3}}}, "ground_state": {"method": "r²SCAN", "program": "our DFT code", "energy_above_hull_meV_per_atom": 0, "magnetic_order_without_the_4f_moments_of_Tm": "antiferromagnetic", "kind_of_order_is_decided_in_this_method": false}, "notes_on_the_results": {"notes": ["Those differ slightly, which adds to the error of any difference between the runs, and can by itself fail a check.", "Relaxing forms new Tm–S bonds of 2.84 Å in place of severed ones.", "It moves S atoms by up to 1.1 Å, so the values are of a face that has rearranged, and may no longer end as it was cut.", "Another cut of this face gives 0.75 J/m², as the mean of its two sides.", "Another cut of this face gives 0.82 J/m².", "The remaining notes are on the crystal's structure and ground state.", "The magnetic order is undecided, since the lowest states are too close to rank with confidence.", "The ground state's Fermi level lies about 0.8 eV above a gap of about 0.9 eV, with 5 electrons between them for every 37 atoms."]}, "run_times": {"this_property": ["The learned potential PET-OMat, first guess at the structure, which DFT may not use (74 atoms): 9 s on 4 vCPUs (AMD EPYC).", "The learned potential PET-OMat, screening and relaxations of candidate slabs, 6 runs: from 10 s (at most 96 atoms) to 14 min (at most 172 atoms, 9 faces) on 16 vCPUs, summing to 23 min.", "Our DFT code, r²SCAN relaxation in a fixed cell, 4 runs (74 atoms, spin-polarised, cell with vacuum): from 6.3 min (10 k-points, 4 steps) to 32 min (20 k-points, 6 steps) on 16 vCPUs, summing to 69 min.", "Our DFT code, r²SCAN relaxation in a fixed cell (148 atoms, 10 k-points, spin-polarised, cell with vacuum, 6 steps): 16 min on 32 vCPUs (AMD EPYC).", "Our DFT code, r²SCAN single point, 6 runs (spin-polarised): from 7.4 min (74 atoms, 21 k-points, cell with vacuum) to 40 min (148 atoms, 21 k-points, cell with vacuum) on 32 vCPUs (Intel Xeon), summing to 2.0 h.", "Our DFT code, r²SCAN single point, 3 runs (74 atoms, spin-polarised, cell with vacuum): from 7.1 min (21 k-points) to 16 min (35 k-points) on 16 vCPUs, summing to 38 min.", "Our DFT code, r²SCAN relaxation in a fixed cell, with its SCF unconverged (74 atoms, 20 k-points, spin-polarised, cell with vacuum): 64 min on 16 vCPUs (AMD EPYC).", "Our DFT code, r²SCAN relaxation in a fixed cell (74 atoms, 20 k-points, spin-polarised, cell with vacuum, 6 steps): 3.4 h on 32 vCPUs (AMD EPYC).", "Together these used 234 vCPU-hours.", "These runs were for 6 cuts of its faces together."]}}